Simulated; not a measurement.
{"formula": "ZnSiO3", "space_group": "C2/c", "property": "thermal expansion", "method": {"name": "the quasi-harmonic approximation to first order (Grüneisen's relation), by finite displacements in r²SCAN", "program": "The DFT code for the forces and stresses, with our own scripts for the phonons and their sums", "known_error": "In our test of r²SCAN on 31 insulators without moments, mostly simple and all bonded in three dimensions, the mean coefficient near 300 K was typically 9% from the measured one, and nine in ten were within 20%, while the seven whose axes were compared, all uniaxial, were typically 1 × 10⁻⁶/K off along an axis and 4 at worst, which a crystal that expands more may exceed."}, "notes": ["The phonons are frozen waves at 2 special wavevectors, in supercells of up to 40 atoms, with the crystal pulled and pushed by up to 0.8%.", "The modes and the stiffness are kept as at 0 K, so above 300 K a real crystal's coefficient usually rises further than these do.", "The listed modes are at the volume of 0 K, and their Grüneisen parameters are for pressure from all sides. A single mode's is less sure than a group's, above all at a low frequency.", "Left out are defects, melting and other changes of phase, and any anharmonicity beyond the modes' shift with strain.", "A mean coefficient is over the directions, and at one temperature unless a range is named. The bulk moduli are Reuss's bound. Those at 0 and 300 K are the static lattice's at those temperatures' volumes, so they have only the softening that comes from swelling. The modes are grouped by frequency, and their Grüneisen parameters are weighted by heat capacity. Those, the thermal pressures and any compliances are at the volume of 0 K with zero-point motion, and the mean coefficient is the thermal pressure over three times the modulus there.", "Wavevectors q are in the reciprocal axes of the conventional cell.", "The remaining notes are on the crystal's structure and ground state.", "The measured crystal that matches it was made under high pressure, and may be only metastable at normal pressure.", "The gap in r²SCAN is typically 20 to 30% too narrow, by our tests."], "caution": "Some of these results are doubtful; see the notes after them.", "structure": {"cell": {"a": 9.8, "b": 9.204, "c": 5.294, "beta": 111.72}, "sites": [["Zn", "4e", 0, 0.109, 0.25], ["Zn", "4e", 0, 0.766, 0.25], ["Si", "8f", 0.1976, 0.4154, 0.2334], ["O", "8f", 0.1207, 0.2606, 0.1253], ["O", "8f", 0.1231, 0.0865, 0.644], ["O", "8f", 0.1448, 0.4735, 0.4737]], "relaxed_in": "r²SCAN", "starting_structure": "a measured one from the Crystallography Open Database"}, "values": {"mean_linear_expansion_at_300_K_1e-6_per_K": 12.3, "expansion_by_axis_at_300_K_1e-6_per_K": {"a": 23, "b": 17.7, "c": 7.3}, "principal_expansions_at_300_K_1e-6_per_K": [-7.0, 17.7, 26], "mean_linear_expansion_by_temperature_1e-6_per_K": {"100 K": 8.4, "200 K": 11.2, "300 K": 12.3, "400 K": 12.9, "500 K": 13.3, "700 K": 13.7, "1000 K": null, "1300 K": null}, "mean_linear_expansion_from_300_to_1000_K_1e-6_per_K": null, "fully_quasi_harmonic_expansion_at_300_K_1e-6_per_K": null, "mean_gruneisen_parameter_at_300_K": 0.93, "mean_frequency_by_third_of_the_modes_cm-1": {"lowest": 154, "middle": 387, "highest": 836}, "gruneisen_parameter_by_third_of_the_modes": {"lowest": 1.6, "middle": 0.4, "highest": 0.3}, "part_of_mean_expansion_by_third_of_the_modes_1e-6_per_K": {"lowest": 9.8, "middle": 1.8, "highest": 0.6}, "thermal_pressure_at_300_K_MPa_per_K": 2.3, "zero_point_swelling_percent_of_volume": 0.72, "volume_at_300_K_Å3_per_atom": 11.26, "density_at_300_K_g_per_cm3": 4.17, "static_bulk_modulus_GPa": 69, "bulk_modulus_at_0_K_GPa": null, "bulk_modulus_at_300_K_GPa": null, "heat_capacity_at_constant_pressure_at_300_K_J_per_K_mol_atoms": 17.0, "specific_heat_at_300_K_J_per_g_K": 0.603, "calculated_wavevectors": [{"at": "q = (1/2, 1/2, 0)", "percent_of_zone": 50.0, "modes_as_cm-1_and_gruneisen_parameter": [[64, 1.1], [71, 8.2], [80, 2.6], [82, 0.7], [91, 0.9], [114, 1.4], [115, 1.8], [123, 3.1], [128, 0.9], [134, 1.7], [142, 2.8], [152, 0.8], [160, 0.5], [165, 1.1], [188, 0.94], [205, 1.45], [206, 1.08], [229, 0.86], [244, 0.18], [256, 0.51], [262, 0.88], [280, 0.88], [288, 0.72], [300, 0.27], [302, 0.24], [319, 0.08], [332, 0.9], [354, 0.77], [357, 0.93], [367, 0.74], [397, -0.05], [417, -0.17], [425, -0.43], [442, 0.01], [463, 0.32], [465, 0.11], [479, -0.06], [491, 0.06], [517, 0.2], [517, 0.31], [536, 0.33], [536, 0.23], [557, 0.36], [558, 0.38], [632, 0.44], [658, 0.46], [776, 0.34], [780, 0.13], [851, 0.37], [861, 0.37], [916, 0.4], [939, 0.49], [954, 0.27], [964, 0.43], [986, 0.36], [1009, 0.02], [1014, 0.07], [1027, 0.21], [1066, -0.03], [1105, 0.14]]}, {"at": "q = (1/2, 1/2, 1/2)", "percent_of_zone": 50.0, "modes_as_cm-1_and_gruneisen_parameter": [[71, 3.9], [72, 7.7], [92, 0.9], [95, 4.2], [114, 1.3], [120, 1.1], [129, 1.8], [134, 1.3], [149, 0.8], [155, 0.4], [164, 1.7], [166, 0.8], [185, 0.46], [186, 1.03], [199, 0.56], [208, 0.24], [224, 0.35], [229, 0.39], [244, 0.02], [262, 0.9], [268, 0.2], [275, 0.78], [293, 0.46], [304, 0.26], [306, 0.84], [308, 1.02], [319, 0.71], [331, 0.91], [369, 0.13], [382, 0.2], [389, 0.39], [400, 0.45], [421, 0.13], [440, 0.06], [449, -0.2], [453, 0.06], [475, 0.22], [505, 0.23], [510, 0.13], [532, 0.25], [540, 0.19], [545, 0.3], [561, 0.1], [571, 0.26], [680, 0.35], [683, 0.34], [698, 0.37], [705, 0.39], [869, 0.32], [874, 0.35], [901, 0.37], [911, 0.4], [946, 0.48], [950, 0.5], [988, 0.4], [996, 0.44], [1063, -0.03], [1065, -0.02], [1085, -0.02], [1086, -0.02]]}]}, "measured": ["Measured: bulk modulus 73.9 GPa (single crystal, single-crystal X-ray P-V data to 1.92 GPa).", "Measured: bulk modulus 75 GPa (clinopyroxene HT-C2/c).", "Measured on ZnSiO3 (amorphous): density 3.86 g/cm³ (glass).", "Measured on ZnSiO3 (ilmenite, R-3): density 5.253 g/cm³ (X-ray density, powder X-ray diffraction).", "Measured: heat capacity 84.8 J/(mol K), or 17 J/(K·mol of atoms) (monoclinic, 298 K).", "Measured: heat capacity 84.8 J/(mol K) (monoclinic, 298 K).", "Measured: volume 11.05 Å³/atom (diffraction)."], "ground_state": {"method": "r²SCAN", "program": "dft", "energy_above_hull_meV_per_atom": 28, "magnetic_order": "none"}, "notes_on_the_results": {"notes": ["As a check, another set that samples the zone more coarsely (2 special wavevectors, in supercells of up to 40 atoms) gives a mean coefficient of 12.1 × 10⁻⁶/K and a mean Grüneisen parameter of 0.92, both at 300 K. In one direction the two sets' coefficients differ by up to 0.7 × 10⁻⁶/K. Both sets were chosen by the learned potentials PET-OMAD and PET-MAD, which give 15.4 and 12.0 × 10⁻⁶/K for the mean coefficient at 300 K, on structures that the potentials relaxed and DFT didn't.", "By 1000 K its length in one direction has changed by over 1.7%, beyond which this first-order theory isn't trusted. At face value, and if the crystal stays solid, its mean coefficients in 10⁻⁶/K are 14.0 at 1000 K, 14.1 at 1300 K and an average of 13.5 from 300 to 1000 K, none of which is counted as a result.", "The full quasi-harmonic approximation, which lets the crystal soften as it swells, gives 16.4 × 10⁻⁶/K, which differs by over 15%, and so isn't counted as a result. In our test on alkali halides it was 30 to 60% above measurement in PBEsol, and 10 to 25% in r²SCAN, while the first-order value was within 10% in both. Here the full approximation takes each frequency as a straight line in the strain. In our test on seven cubic crystals, a fifth to a third of its rise over the first-order value came from that simplification.", "In the coarser set of wavevectors, the Grüneisen parameters of the groups of modes differ by up to 0.06, and their mean frequencies by up to 1%.", "Modes with a negative Grüneisen parameter cancel under 1% of what the rest adds to the mean coefficient. In the coarser set that share is 8%.", "In so low a symmetry the expansion's principal directions needn't be the cell's axes. That of the lowest coefficient lies at 71° to a, 90° to b and 41° to c, and that of the highest at 19° to a, 90° to b and 49° to c. At the rate that holds at 300 K, β changes by +1.53° for each 1000 K.", "The bulk modulus changes far more steeply with the volume than a crystal's usually does. So only the static one is counted as a result, and the coefficients, which are divided by that at 0 K, are less sure.", "In DFT the crystal has no imaginary mode at the wavevectors that were calculated for these numbers, near the volume that zero-point motion gives it. It is stable throughout the zone in the learned potentials PET-OMAD and PET-MAD, on structures that the potentials relaxed and DFT didn't. But in the learned potential PET-OMat, which relaxes the structure in place of DFT, the crystal doesn't keep its structure. None of the distortions that DFT tried, which a separate search in learned potentials chose and which were frozen in with nothing relaxed, lowers its energy by as much as 0.3 meV per atom. If it has a very soft mode after all, so few wavevectors miss what that adds.", "A separate calculation of its harmonic spectrum, by frozen waves, found no imaginary mode at its own wavevectors."]}, "run_times": {"this_property": ["The learned potential PET-OMAD, relaxation, and quasi-harmonic phonons in supercells (20-atom unit cell): 2.8 min on 16 vCPUs (AMD EPYC).", "The learned potential PET-MAD, relaxation, and quasi-harmonic phonons in supercells (20-atom unit cell): 2.6 min on 16 vCPUs (AMD EPYC).", "The learned potential PET-OMat, relaxation (20 atoms): 16 s on 16 vCPUs (AMD EPYC).", "The learned potential PET-MAD, search for soft phonons and shears in small supercells, with nothing relaxed (20-atom unit cell, 6 irreducible q-points): 60 s on 4 vCPUs (AMD EPYC).", "The learned potential PET-OMat, search for soft phonons and shears in small supercells, with nothing relaxed (20-atom unit cell, 6 irreducible q-points): 43 s on 4 vCPUs (AMD EPYC).", "r²SCAN single point, 741 runs: from 6 s (40 atoms, 24 k-points) to 24 s (40 atoms, 30 k-points) on 16 vCPUs, summing to 2.7 h.", "r²SCAN single point, 60 runs (20 atoms, 120 k-points): 13 to 21 s each on 4 vCPUs (AMD EPYC), summing to 17 min.", "Together these used 47 vCPU-hours."]}}